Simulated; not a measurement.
{"formula": "GdScS3", "space_group": "Pnma", "property": "relaxed structure and ground state", "method": {"name": "r²SCAN", "program": "ABINIT 10.8.3", "in_general": "The crystal is relaxed with density functional theory in ABINIT, a plane-wave PAW code, using r²SCAN, a meta-GGA functional, with spin. DFT starts from a learned potential's guess (PET-MAD or PET-OMat) where that lies near the starting structure, and from the starting structure too where the guess goes far. A few collinear magnetic orders are tried wherever a moment survives, and the relaxation keeps the starting symmetry unless such an order lowers it. All this is at 0 K, for perfectly ordered crystals, without zero-point energy, spin–orbit coupling, a Hubbard U or long-range dispersion forces. ABINIT's PAW files are the JTH set, which was made with PBE."}, "values": {"volume_Å3_per_atom": 21.66, "density_g_per_cm3": 4.58, "formation_energy_eV_per_atom": -2.284, "band_gap_eV": 2.1, "least_direct_gap_eV": 2.1, "magnetic_order": "antiferromagnetic", "net_spin_moment_μB_per_formula_unit": 0.0, "largest_atomic_spin_moment_μB": 6.98}, "structure": {"cell": {"a": 7.066, "b": 9.537, "c": 6.427}, "sites": [["Gd", "4c", 0.0991, 0.25, 0.461], ["Sc", "4a", 0, 0, 0], ["S", "4c", 0.4556, 0.25, 0.6385], ["S", "8d", 0.1857, 0.5675, 0.6769]], "relaxed_in": "r²SCAN", "starting_structure": "a measured one from the Crystallography Open Database", "before_relaxation": {"space_group": "Pnma", "cell": {"a": 7.036, "b": 9.457, "c": 6.383}, "sites": [["Gd", "4c", 0.0985, 0.25, 0.4626], ["Sc", "4a", 0, 0, 0], ["S", "4c", 0.4553, 0.25, 0.6385], ["S", "8d", 0.1849, 0.5669, 0.6752]]}}, "measured": ["Measured at an unlisted temperature: a = 7.036 Å, b = 9.457 Å and c = 6.383 Å (Jin et al., Journal of Solid State Chemistry 182, 1075, 2009; COD 1528608). The relaxed volume is 2.0% larger. In the measured cell, the relaxed fractional coordinates put every atom within 0.02 Å of its measured place."], "notes_on_the_results": {"notes": ["Relaxed GdScS₃: space group Pnma, 20 atoms in the primitive cell, 21.66 Å³ per atom, 4.58 g/cm³", "Neighbours: Gd has 8 S (6 at 2.77 to 2.95 and 2 at 3.39 Å) [1 more S at 3.98 Å]. Sc has 6 S (2 at 2.54, 2 at 2.56 and 2 at 2.58 Å) [ScS₆ octahedron]. S1 has 2 Sc at 2.56 Å and 2 Gd at 2.77 Å. S2 has 2 Sc at 2.54 and 2.58 Å and 3 Gd (1 at 2.80, 1 at 2.95 and 1 at 3.39 Å). The shortest Gd–Sc distance is 3.71 Å.", "Formation energy: −2.284 eV per atom, from ferromagnetic hcp Gd (space group P6_3/mmc), hcp Sc (space group P6_3/mmc, ferromagnetic in r²SCAN, unlike the real metal; the moments lower it by about 40 meV per atom) and orthorhombic S₈ (space group Fddd).", "Magnetism: undecided, since the lowest states are too close to rank with confidence. One has a net moment of 3.5 μB per formula unit, and the results here are for another, which is antiferromagnetic, with no net moment. Spins are parallel out to 4.45 Å, and opposed in all of the Gd–Gd pairs at 5.00 Å and in none at 5.13 Å. The spins form alternating (010) layers, 4.8 Å apart. The pairs that S bridges at over 140° are Gd–S–Gd at 6.13 Å (151°), all opposed. The moments within atomic spheres, whose radii are about 0.4 of each atom's shortest bond and so grow with it, are Gd ±6.98 μB.", "This is the lowest state found from 14 collinear starts. On the structure relaxed from parallel spins, rougher runs with fewer k-points give the states these energies in meV per Gd, by the share of Gd–Gd pairs that are opposed: this order (none at 4.45 Å, all at 5.00 Å, none at 5.13 Å and all at 6.13 Å), −0.5; all at 4.45 Å, none at 5.00 Å, all at 5.13 Å and all at 6.13 Å, −0.5; half at 4.45 Å, half at 5.00 Å, half at 5.13 Å and all at 6.13 Å, −0.4; none at 4.45 Å, half at 5.00 Å, none at 5.13 Å and half at 6.13 Å, −0.3; parallel, 0. With the full k-points, and relaxed only where that promised a gain, this state lies 0.5 meV per Gd below parallel spins. Relaxing this order promised next to no gain, so its structure is the one to which the parallel start relaxed. The gap depends on the order: in r²SCAN and on the same k-points, the other state, with a net moment of 3.5 μB per formula unit, has a gap that is 0.07 eV narrower. In the rougher runs, an opposed order at +2.2 meV per Gd has a gap in r²SCAN that is 0.12 eV wider than parallel spins'. The list leaves out further states, from −0.2 up.", "Band gap (r²SCAN): 2.10 eV, direct, at Γ."]}, "run_times": {"this_calculation": ["ABINIT, r²SCAN single point, 22 runs (spin-polarised): from 29 min (20 atoms, 72 k-points) to 4.8 h (20 atoms, 16 k-points, light settings) on 16 vCPUs, summing to 49 h.", "The learned potential PET-OMat, finite-difference Hessian to precondition DFT's relaxation (20 atoms): 15 s on 4 vCPUs (AMD EPYC).", "ABINIT, r²SCAN relaxation (20 atoms, 24 k-points, spin-polarised, 3 steps): 3.0 h on 16 vCPUs (AMD EPYC).", "ABINIT, r²SCAN single point with band energies (20 atoms, 72 k-points, bands at 61 k-points, spin-polarised): 70 min on 16 vCPUs (AMD EPYC).", "Together these used 844 vCPU-hours."]}}